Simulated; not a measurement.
{"formula": "BaCaMg2Si2", "space_group": "P-3m1", "property": "band gap", "method": {"name": "HSE06, without phonons or spin–orbit coupling", "program": "dft", "known_error": "In our tests HSE06 closed several narrow gaps, of up to 0.3 eV, and an optical one of 0.75 eV. A zero can also be false where the real crystal has a lower symmetry."}, "values": {"band_gap_eV": 0.0}, "structure": {"cell": {"a": 4.704, "c": 8.171}, "sites": [["Ba", "1a", 0, 0, 0], ["Ca", "1b", 0, 0, 0.5], ["Mg", "2d", "1/3", "2/3", 0.3237], ["Si", "2d", "1/3", "2/3", 0.7121]], "relaxed_in": "r²SCAN", "starting_structure": "a calculated one from the Alexandria database"}, "ground_state": {"method": "r²SCAN", "program": "dft", "energy_above_hull_meV_per_atom": 65, "band_gap_eV": 0.0, "magnetic_order": "none"}, "notes_on_the_results": {"notes": ["The valence and conduction bands overlap, by at least 0.43 eV."]}, "run_times": {"this_property": ["HSE06 single point (6 atoms, 144 k-points): 9 s on 16 vCPUs (AMD EPYC)."]}}